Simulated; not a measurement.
{"formula": "Rb2NaFeOF5", "space_group": "I4mm", "property": "Bader charges", "method": {"name": "r²SCAN+U (U = 2.5 eV on Fe), with Bader's analysis of the density", "program": "our DFT code", "known_error": "In our tests on over 100 crystals, our DFT code's and VASP's mean charges of an element differed by 0.01 e in the median, and by about 0.3 e at most, in perchlorates, where our DFT code's match a calculation with all the electrons."}, "notes": ["A Bader charge is not an oxidation state: in a salt it's usually smaller, and in an alloy it also counts how the atoms share the space.", "Our own script averages the atoms' charges, and gives any maximum of the density on a bond between two like atoms of a non-metal or metalloid to those atoms.", "The remaining notes are on the crystal's structure and ground state.", "In our tests on five chlorides and bromides, the gap in r²SCAN with a U was up to 1.5 eV too narrow. We have tested no fluoride, whose gap may be several eV too narrow.", "r²SCAN+U can choose the wrong magnetic order, or give one to a crystal that really has none."], "caution": "The crystal's structure or ground state is in some doubt; see the notes after the results.", "structure": {"cell": {"a": 5.978, "c": 8.274}, "sites": [["Rb", "4b", 0, 0.5, 0], ["Na", "2a", 0, 0, 0.2475], ["Fe", "2a", 0, 0, 0.7393], ["O", "2a", 0, 0, 0.5388], ["F", "2a", 0, 0, 0.9705], ["F", "8c", 0.2304, 0.2304, 0.7535]], "relaxed_in": "r²SCAN+U (U = 2.5 eV on Fe)", "starting_structure": "a calculated one from the Open Quantum Materials Database"}, "values": {"mean_charges_e": {"Rb": 0.9, "Na": 0.91, "Fe": 2.08, "O": -0.87, "F": -0.78}, "mean_basin_volumes_Å3": {"Rb": 23.1, "Na": 8.0, "Fe": 6.7, "O": 15.2, "F": 14.4}}, "ground_state": {"method": "r²SCAN+U", "program": "our DFT code", "energy_above_hull_meV_per_atom": 84, "magnetic_order": "antiferromagnetic", "kind_of_order_is_decided_in_this_method": false}, "notes_on_the_results": {"notes": ["The remaining notes are on the crystal's structure and ground state.", "The magnetic order is undecided, since the lowest states are too close to rank with confidence.", "The gap depends on the order: in r²SCAN+U and on the same k-points, another state, with a net moment of 4.0 μB per formula unit, has a gap that is 0.25 eV narrower."]}, "run_times": {"this_property": ["Our DFT code, r²SCAN+U single point with Bader charges (20 atoms, 192 k-points, spin-polarised): 73 s on 16 vCPUs (Intel Xeon)."]}}